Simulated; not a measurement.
{"title": "Si dissolved in β-W", "series": ["Guests in β-W, between the sites", "Guests in β-W, on the host's site", "Si in elemental metals, between the sites", "Si in elemental metals, on the host's site"], "method": "Plane-wave PAW DFT in our DFT code, in a neutral periodic cell of the ideal crystal, of fixed size, at 0 K, with no zero-point energy or spin–orbit coupling. The learned potential PET-OMat-S 1.0 proposed starting structures, and gives none of the values. r²SCAN relaxed them with quicker settings: a 2×2×2 k-mesh, a smearing of 0.2 eV, coarser grids, larger cores for a host's late metals, and plane waves that fade out around 390 eV. r²SCAN's energies are single points at those structures, on a 5×5×5 mesh (interpolated from a coarser one) with that cutoff at 390 eV and a search for lower electronic and magnetic states, and are extrapolated from a smearing of 0.1 eV to none. PBEsol, RPBE and optB86b-vdW gave single points on the coarse mesh, with spin only where r²SCAN has moments and with those structures stretched to each one's own lattice, and take r²SCAN's correction for the mesh.", "definitions": "A solution energy is that of putting one guest atom in the crystal, and is positive where that costs energy. The guest comes from diamond-cubic Si. A removed host atom joins the host. A relaxation volume is by how much the defect would swell a free crystal, from the cell's pressure. The strain energy is roughly what that swelling would take off the solution energy, and hasn't been taken off. A route's highest saddle includes the making of any vacancy, and so is its activation energy in equilibrium, along its easiest direction. Routes and sites that aren't listed aren't compared, and may be lower.", "known_errors": "These solution energies haven't been checked against measurements. Fast diffusers' activation energies in Ti and Zr were on average 24% off the measured ones. That misses our mark for the values. In metals, solutes' activation energies by vacancies were on average 6% off the measured ones, and their differences 74%. That misses our mark for the differences. In tests, a final mesh 1.6 times as dense moved 9 solution energies by 0.03 eV on average (0.9% of their size, and 0.06 eV at most). Cells of twice the size moved 15 solution energies by 0.05 eV on average (1.4% of their size, and 0.19 eV at most). VASP in our DFT code's place moved 9 solution energies by 0.01 eV on average (0.3% of their size, and 0.03 eV at most).", "host": {"name": "β-W", "structure": "A15 (the β phase)", "space_group": "Pm-3n (223)", "r²SCAN lattice constants, Å": [5.054, 5.054, 5.054], "r²SCAN bulk modulus, GPa": 314, "supercell": "128 sites, at least 14.29 Å from their images"}, "sites": {"on the W site": {"solution energy, eV": {"r²SCAN": 0.15, "PBEsol": -0.05, "RPBE": 0.21, "optB86b-vdW": 0.19}, "agreement": "r²SCAN, PBEsol, RPBE and optB86b-vdW put it from -0.05 to 0.21 eV, a spread of 173% of r²SCAN's value, and differ on its sign.", "in r²SCAN": {"guest's nearest atoms' distances, Å": {"W": [2.79, 2.79, 2.79, 2.79, 2.79, 2.79, 2.79, 2.79, 2.79, 2.79, 2.79, 2.79]}, "guest's Bader charge, e": -0.62, "guest's Bader volume, Å³": 15.0, "guest's moment, μB": 0.0, "relaxation volume, Å³": -4.6, "those distances in the perfect crystal, Å": {"W": [2.83, 2.83, 2.83, 2.83, 2.83, 2.83, 2.83, 2.83, 2.83, 2.83, 2.83, 2.83]}, "guest's distance from the site, Å": 0.0, "largest move of a host atom, Å": 0.04, "strain energy of the fixed cell, eV": 0.01, "atoms around the guest (x y z from it, Å)": "W 0.00 -2.49 -1.27; W 0.00 -2.49 1.27; W 0.00 2.49 -1.27; W 0.00 2.49 1.27; W -1.27 0.00 -2.49; W -2.49 -1.27 0.00; W 1.27 0.00 -2.49; W 1.27 0.00 2.49; W -2.49 1.27 0.00; W 2.49 -1.27 0.00; W 2.49 1.27 0.00; W -1.27 0.00 2.49", "each Wyckoff site's energy over the lowest, with the quicker settings, eV": [["2a", 0.0], ["6c", 0.38]]}}, "added, as an interstitial": {"solution energy, eV": {"r²SCAN": 5.31, "PBEsol": 5.02, "RPBE": 4.96, "optB86b-vdW": 5.03}, "agreement": "r²SCAN, PBEsol, RPBE and optB86b-vdW put it from 4.96 to 5.31 eV, a spread of 7% of r²SCAN's value.", "in r²SCAN": {"form": "The guest lies off the sites, 1.3 Å from the nearest. Empty or shared site: W (1.3 Å from the guest). An atom of W lies off the sites, 2.19 Å from the guest.", "guest's nearest atoms' distances, Å": {"W": [2.19, 2.3, 2.32, 2.4, 2.43, 2.77, 2.79]}, "guest's Bader charge, e": 0.0, "guest's Bader volume, Å³": 11.0, "guest's moment, μB": 0.0, "relaxation volume, Å³": 17.2, "atoms around the guest (x y z from it, Å)": "W -1.13 -1.87 -0.10; W -0.76 1.68 1.38; W 0.58 1.74 -1.42; W 1.95 0.27 1.37; W 1.78 -1.06 -1.27; W -0.77 -1.05 2.45; W -2.00 1.49 -1.25; W -0.77 -1.07 -2.53; W 1.75 -2.32 1.25", "strain energy of the fixed cell, eV": 0.14}}}, "compared": {"lowest of these sites": {"r²SCAN": "W site", "PBEsol": "W site", "RPBE": "W site", "optB86b-vdW": "W site"}, "each route's highest saddle over the guest on its lowest site, eV": {"as an interstitial": {"r²SCAN": 5.38, "PBEsol": 5.32, "RPBE": 4.99, "optB86b-vdW": 5.09}, "by vacancies": {"r²SCAN": 6.28, "PBEsol": 6.08, "RPBE": 5.73, "optB86b-vdW": 5.85}}, "lowest of these routes": {"r²SCAN": "as an interstitial", "PBEsol": "as an interstitial", "RPBE": "as an interstitial", "optB86b-vdW": "as an interstitial"}}, "run_times": ["r²SCAN relaxation of the perfect supercell, in our DFT code (128 atoms): 149 s on 16 vCPUs (AMD EPYC).", "r²SCAN single points at the full cutoff, on the fine mesh with a search for lower electronic states, and on the coarse mesh, in our DFT code, 2 runs (128 atoms): 1,354 to 1,585 s each on 16 vCPUs (AMD EPYC).", "single points in PBEsol, RPBE, optB86b-vdW, in our DFT code, 2 runs (128 atoms): 244 to 450 s each on 8 vCPUs (AMD EPYC).", "relaxations of a reference crystal or molecule in each functional, in our DFT code, 6 runs (1 to 8 atoms): 4 to 27 s each on 8 vCPUs (AMD EPYC, Intel Xeon).", "a search for single sites' forms with the learned potential PET-OMat-S 1.0, which only proposes structures (128 atoms): 125 s on 4 vCPUs (AMD EPYC).", "r²SCAN relaxations of one site, in our DFT code (128 atoms): 441 s on 8 vCPUs (AMD EPYC).", "a search for forms and paths with the learned potential PET-OMat-S 1.0, which only proposes structures (129 atoms): 667 s on 8 vCPUs (Intel Xeon).", "a stretch of the search for the lowest path, which is many r²SCAN relaxations and elastic bands, in our DFT code, 8 runs (129 atoms): 2,900 to 4,487 s each on 16 vCPUs (AMD EPYC, Intel Xeon).", "a stretch of the search for the lowest path, which is many r²SCAN relaxations and elastic bands, in our DFT code (129 atoms): 221 s on one H100.", "r²SCAN single points at the full cutoff, on the fine mesh with a search for lower electronic states, and on the coarse mesh, in our DFT code, 3 runs (129 atoms): 41 to 48 s each on one H100.", "single points in PBEsol, RPBE, optB86b-vdW, in our DFT code (129 atoms): 22 s on one H100."]}